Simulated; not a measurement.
{"formula": "Zr3Co2Cu3", "space_group": "P-62m", "property": "relaxed structure and formation energy", "method": {"name": "r²SCAN", "program": "dft", "known_error": "On magnetic metals in our tests, it missed measured formation enthalpies by 0.08 eV per atom and volumes by 2% on average. Its competing phases and elements may have used any of our builds. Put on one zero, their energies agreed within 0.13 meV per atom in nine of ten, but about one magnetic run in fifty ended in another state."}, "notes": ["A learned potential took the relaxation's first steps, and DFT finished it. No distortion of lower symmetry was looked for, except any that an order of spins or orbitals brings, so the crystal may be unstable against one.", "The hull is built from a list of measured and predicted phases of these elements, in the same method. Most of those were relaxed by a learned potential and then loosely by DFT, which in a few left the potential's cell as it was.", "In our tests the cohesive energies of 22 transition metals missed by 0.4 eV per atom on average, and a compound carries its elements' errors in proportion.", "The states at the Fermi level are averaged over about 0.1 eV.", "The formation energy is relative to ω-Zr (lower in r²SCAN than its usual form), ferromagnetic fcc Co (lower in r²SCAN than its usual form) and fcc Cu.", "Our list of phases has no other structure of this formula, so none was compared.", "r²SCAN puts the magnetic metals Cr, Fe and Co too low in energy beside many of their compounds, so one that has been made can seem unstable, most of all where that element is among its competing phases. In our tests, the formation energies of CoSb, Co₂P, Zr₂Co, HfCo₂, FeGe, FeSi and Cr₃Si lay about 0.1 to 0.2 eV per atom above measured ones, but those of Pt's alloys with Cr or Fe (CrPt₃, FePt, FePt₃ and Fe₃Pt) lay about as far below.", "r²SCAN can give a metal moments that are too large, or that the real one lacks, and can choose the wrong order."], "caution": "Some of these results are doubtful; see the notes after them.", "structure": {"cell": {"a": 6.682, "c": 3.243}, "sites": [["Zr", "3f", 0.408, 0, 0], ["Co", "2d", "1/3", "2/3", 0.5], ["Cu", "3g", 0.7749, 0, 0.5]], "relaxed_in": "r²SCAN", "before_relaxation": {"source": "a calculated one from the Alexandria database", "space_group": "P-62m", "cell": {"a": 6.685, "c": 3.308}, "sites": [["Zr", "3f", 0.4111, 0, 0], ["Co", "2d", "1/3", "2/3", 0.5], ["Cu", "3g", 0.7751, 0, 0.5]]}}, "values": {"formation_energy_eV_per_atom": -0.132, "energy_above_hull_meV_per_atom": 116, "cohesive_energy_eV_per_atom": 4.91, "band_gap_eV": 0.0, "states_at_fermi_level_per_eV_per_atom": 0.76, "unenhanced_sommerfeld_coefficient_mJ_per_K2_per_mol_of_atoms": 1.8, "density_g_per_cm3": 7.71, "volume_Å3_per_atom": 15.67, "magnetic_order": "antiferromagnetic", "kind_of_order_is_decided_in_this_method": false, "net_moment_μB_per_formula_unit": 0.0, "dimensions_of_bonding": 3, "is_polar": false, "nearest_neighbours_Å": {"Zr–Co": 2.59, "Cu–Cu": 2.61}, "neighbours": {"Zr": "4 Co at 2.59 Å, 6 Cu (4 at 2.87 and 2 at 2.94 Å) and 2 Zr at 3.24 Å", "Co": "6 Zr at 2.59 Å and 3 Cu at 2.66 Å", "Cu": "4 Cu (2 at 2.61 and 2 at 3.24 Å), 2 Co at 2.66 Å and 6 Zr (4 at 2.87 and 2 at 2.94 Å)"}, "shortest_distances_of_other_pairs_Å": {"Co–Co": 3.24}, "lowest_mixture_of_other_formulas": [{"formula": "ZrCo", "space_group": "Pm-3m", "share_of_atoms": 0.5, "formation_energy_eV_per_atom": -0.318, "structure_is_from": "the Materials Project"}, {"formula": "Zr3Cu8", "space_group": "Pnma", "share_of_atoms": 0.302, "formation_energy_eV_per_atom": -0.181, "structure_is_from": "the Materials Project"}, {"formula": "Zr14Cu51", "space_group": "P-6", "share_of_atoms": 0.198, "formation_energy_eV_per_atom": -0.176, "structure_is_from": "the Materials Project"}], "energy_above_that_mixture_meV_per_atom": 116}, "notes_on_the_results": {"notes": ["The magnetic order is undecided, since the lowest states are too close to rank with confidence."]}, "run_times": {"relaxation_and_ground_state": ["The learned potential PET-OMat, first guess at the structure, which DFT may not use (8 atoms): 9 s on 4 vCPUs (AMD EPYC).", "r²SCAN single point, 8 runs (8 atoms): from 14 s (297 k-points, light settings) to 1.9 min (960 k-points, spin-polarised) on 4 vCPUs (Intel Xeon), summing to 5.8 min.", "r²SCAN single point, 4 runs (16 atoms, spin-polarised): from 28 s (198 k-points, light settings) to 2.3 min (480 k-points) on 16 vCPUs (Intel Xeon), summing to 4.2 min.", "r²SCAN relaxation, 2 runs (spin-polarised): 23 s (8 atoms, 396 k-points, 10 steps) and 91 s (16 atoms, 144 k-points, 5 steps) on 16 vCPUs.", "r²SCAN single point, 2 runs (16 atoms, 162 k-points, spin-polarised, light settings): 7.4 to 12 min each on 4 vCPUs (Intel Xeon).", "r²SCAN single point, 4 runs (spin-polarised, light settings): from 1.8 min (32 atoms, 81 k-points) to 4.9 min (16 atoms, 216 k-points) on 16 vCPUs (Intel Xeon), summing to 13 min.", "r²SCAN single point with band energies (16 atoms, 480 k-points, bands at 170 k-points, spin-polarised): 2.1 min on 16 vCPUs (Intel Xeon).", "Together these used 7.3 vCPU-hours."]}}